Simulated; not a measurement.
{"formula": "InTaO4", "space_group": "P2/c", "property": "point defect", "of": {"defect": "interstitial Ta"}, "method": {"name": "HSE06 supercell at one k-point, with the atoms held where r²SCAN left them after a search in PBEsol, and corrected for its size", "program": "VASP 6.6.1, with our DFT code for the band gap and the permittivities, and pydefect 0.10.1 for the correction", "known_error": "This sort of defect wasn't checked systematically, but donors' levels deeper than 0.1 eV were 0.3 eV from measured ones on average, and anion vacancies' 0.5 eV."}, "notes": ["Charges from +5 to −1 were calculated, in a supercell of 96 atoms whose images lie 11.3 Å apart. There, at one mean-value k-point, away from Γ, VASP relaxed 15 defect structures with PBEsol, and then, with r²SCAN, the best at each charge that the defect held. A relaxation stops, often at its first step in the second functional, once it is predicted to gain under 4 meV more in the first or 8 meV in the second, and that gain is counted. One that runs out of steps may have up to 50 meV left. The size correction (after Kumagai and Oba) uses a static permittivity of 15 to 21 by axis.", "VASP then ran HSE06 on seven of the defect's structures and on the perfect cell, with the atoms held. Those are the states that were stable in r²SCAN or might become so, and the hybrid hasn't tested any other charge. The valence-band top is the perfect cell's highest level, moved by r²SCAN's step from its k-point to the true top, and the gap of 5.3 eV is HSE06's by our DFT code. These values leave out spin–orbit coupling, which hardly changes the ground state's gap.", "Each charge's spin was chosen in PBEsol, at a k-point that splits degenerate levels, so a higher one may be the true one. Only its likeliest places were calculated, so a lower one may have been missed. Only the nearest neighbours are listed, so longer bonds may be left out.", "The remaining notes are on the crystal's structure and ground state.", "In a wide-gap oxide of Ti, V, Nb, Ta, Mo or W, the gap in r²SCAN is typically 0 to 15% below the measured edge of absorption, by our tests."], "caution": "Some of these results are doubtful; see the notes after them.", "structure": {"cell": {"a": 4.842, "b": 5.799, "c": 5.168, "beta": 91.31}, "sites": [["In", "2e", 0, 0.1771, 0.25], ["Ta", "2f", 0.5, 0.6732, 0.25], ["O", "4g", 0.2404, 0.1202, 0.5993], ["O", "4g", 0.2856, 0.397, 0.0633]], "relaxed_in": "r²SCAN", "starting_structure": "a measured one from the Crystallography Open Database"}, "values": {"host_band_gap_eV": 5.3, "stable_charges": [5, 3, 2, 1, 0], "further_charges_may_be_stable": true, "transition_levels": [{"charges": "+5/+3", "above_valence_band_eV": 3.08, "below_conduction_band_eV": 2.22}, {"charges": "+3/+2", "above_valence_band_eV": 3.96, "below_conduction_band_eV": 1.34}, {"charges": "+2/+1", "above_valence_band_eV": 4.01, "below_conduction_band_eV": 1.29}, {"charges": "+1/0", "above_valence_band_eV": 4.55, "below_conduction_band_eV": 0.75}]}, "ground_state": {"method": "r²SCAN", "program": "our DFT code", "energy_above_hull_meV_per_atom": 0, "magnetic_order": "none"}, "notes_on_the_results": {"notes": ["As the Fermi level rises through the gap, the defect's charge goes from +5 to +3, then +2, then +1, then 0. (+5/+3) lies 3.08 eV above the valence-band top and 2.22 eV below the conduction-band bottom. It takes more than one electron at once, but there the charge +4 lies 0.07 eV higher, so near that a negative U isn't shown. (+3/+2) lies 3.96 eV above the valence-band top and 1.34 eV below the conduction-band bottom. (+2/+1) lies 4.01 eV above the valence-band top and 1.29 eV below the conduction-band bottom. (+1/0) lies 4.55 eV above the valence-band top and 0.75 eV below the conduction-band bottom. No negative state was found to be stable in the gap (though the crossing (0/−1) lies only 0.13 eV inside the conduction band).", "Counting from the valence-band top, the study from r²SCAN's energies, in the same gap, has (+5/+3) at 3.11 eV; (+3/+2) at 3.94 eV; (+2/+1) at 4.00 eV; (+1/0) at 4.46 eV.", "At a charge of +3, it has 6 O at 1.95 to 2.18 Å. At a charge of +2, with one unpaired electron and 76% of the atoms' spin on two Ta, it has 6 O at 2.01 to 2.15 Å. At a charge of +1, it has 6 O at 2.01 to 2.21 Å. At a charge of +5, it has 6 O at 1.91 to 2.04 Å. At a charge of 0, with one unpaired electron and 77% of the atoms' spin on two Ta, it has 6 O at 2.09 to 2.21 Å.", "Where Ta has a partly filled d or f shell, its levels are less sure, since its structures and spins are r²SCAN's, and a hybrid too can misplace such a shell. At a charge of +5 the correction for the cell's size is 3.4 eV. It takes the charge as a point, and hasn't been tested here at so high a charge, so what rests on that state is less sure than usual.", "The charge +2 is stable by only 0.02 eV, which is within this method's error, so it may not be stable at all. In such a compound of Ta, HSE06's gap may be too wide as well as too narrow, and the levels' depths err with it."]}, "run_times": {"this_property": ["Our DFT code, r²SCAN single point (12 atoms, 72 k-points): 6 s on 4 vCPUs (AMD EPYC 9R45).", "Our DFT code, HSE06 single point with band energies (12 atoms, 36 k-points, bands at 8 k-points): 49 s on 16 vCPUs (AMD EPYC).", "Our DFT code, r²SCAN single point with band energies (12 atoms, 128 k-points, bands at 4 k-points): 11 s on 4 vCPUs (AMD EPYC).", "Our DFT code, r²SCAN DFPT Γ-point phonons, permittivity and Born charges with their ground state (12 atoms, 72 k-points, further k-points of its own for the field's response): 18 s on 16 vCPUs (AMD EPYC).", "pydefect, finite-size charge corrections, 25 runs: 2 to 3 s each on 4 vCPUs (AMD EPYC), summing to 64 s.", "Its runs, timed or not, include those on the perfect crystal, and the semilocal search for the defect's structures."]}}